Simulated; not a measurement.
{"formula": "Nd3Ga3Ge2O10S3", "space_group": "P-62c", "property": "relaxed structure and ground state", "method": {"name": "LAK", "program": "VASP 6.6.1", "in_general": "The crystal is relaxed with density functional theory in VASP, a plane-wave PAW code, using LAK, a meta-GGA functional, with spin. DFT starts from a learned potential's guess (PET-MAD or PET-OMat) where that lies near the starting structure, and from the starting structure too where the guess goes far. A few collinear magnetic orders are tried wherever a moment survives, and the relaxation keeps the starting symmetry unless such an order lowers it. All this is at 0 K, for perfectly ordered crystals, without zero-point energy, spin–orbit coupling, a Hubbard U or long-range dispersion forces. VASP gives the energies, forces and stresses, and our own optimiser moves the atoms and the cell, with the stress corrected for the finite cutoff.", "caveats": ["Holding 4f in the core can leave false steps in formation energy against La and Lu, which keep it in the valence. We haven't measured them in LAK. A frozen 4f shell overstates the lanthanides' contraction. In our r²SCAN tests against measured cells, insulators' volumes were typically 2% too large with Pr or Nd and 1 to 2% too small with Dy to Tm, against 0.5% too large with Y, La or Lu.", "The starting structure is from Yan et al., Dalton Transactions, 2025, doi:10.1039/d5dt01100k, with one misprinted coordinate corrected.", "Our PAW files hold the 4f electrons of Nd in the core, as those of a trivalent ion, so its 4f moments and levels are left out unless a method treats that shell by name."]}, "notes": ["Nd is calculated as trivalent, with its 4f electrons held in the core, so their moment and levels are left out.", "Holding 4f in the core can leave false steps in formation energy against La and Lu, which keep it in the valence. We haven't measured them in LAK. A frozen 4f shell overstates the lanthanides' contraction. In our r²SCAN tests against measured cells, insulators' volumes were typically 2% too large with Pr or Nd and 1 to 2% too small with Dy to Tm, against 0.5% too large with Y, La or Lu."], "structure": {"cell": {"a": 10.157, "c": 7.429}, "sites": [["Nd", "6h", 0.0284, 0.3862, 0.25], ["Ga", "6g", 0.81, 0, 0], ["Ge", "4f", "1/3", "2/3", 0.0071], ["O", "2c", "1/3", "2/3", 0.25], ["O", "6g", 0.178, 0, 0], ["O", "12i", 0.1588, 0.5042, 0.5361], ["S", "6h", 0.0208, 0.6935, 0.25]], "relaxed_in": "LAK", "starting_structure": "a measured one, from a paper's table", "before_relaxation": {"space_group": "P-62c", "cell": {"a": 10.068, "c": 7.38}, "sites": [["Nd", "6h", 0.0252, 0.3821, 0.25], ["Ga", "6g", 0.8088, 0, 0], ["Ge", "4f", "1/3", "2/3", 0.0101], ["O", "2c", "1/3", "2/3", 0.25], ["O", "6g", 0.1778, 0, 0], ["O", "12i", 0.1594, 0.5029, 0.5357], ["S", "6h", 0.0183, 0.6896, 0.25]]}}, "values": {"volume_Å3_per_atom": 15.8, "density_g_per_cm3": 5.22, "formation_energy_eV_per_atom": -2.399, "band_gap_eV": 3.9, "magnetic_order_without_4f_moments": "none"}, "notes_on_the_results": {"notes": ["Relaxed Nd₃Ga₃Ge₂O₁₀S₃: space group P-62c, 42 atoms in the primitive cell, 15.80 Å³ per atom, 5.22 g/cm³", "Neighbours: Nd has 7 O at 2.35 to 2.98 Å and 2 S at 3.16 and 3.17 Å [1 more S at 3.90 Å]. Ga has 2 O at 1.87 Å (114° apart) and 2 S at 2.27 Å [GaO₂S₂ tetrahedron, angles 104 to 114°]. Ge has 4 O (3 at 1.74 and 1 at 1.80 Å) [GeO₄, with angles of 101 and 117°]. O1 has 2 Ge at 1.80 Å (180° apart) and 3 Nd at 2.98 Å. O2 has 2 Ga at 1.87 Å (126° apart) and 2 Nd at 2.72 Å. O3 has 1 Ge at 1.74 Å and 2 Nd at 2.35 and 2.47 Å. S has 2 Ga at 2.27 Å (110° apart) and 2 Nd at 3.16 and 3.17 Å. The shortest Ga–Ga distance is 3.34 Å, Nd–Ge 3.48 Å, Ge–Ge 3.61 Å, Nd–Ga 3.66 Å and Nd–Nd 3.75 Å.", "Formation energy: −2.399 eV per atom, from double hcp Nd (space group P6_3/mmc, with weak antiferromagnetic 5d moments in LAK), α-Ga (space group Cmce), Ge (space group Fd-3m), O₂ molecules and orthorhombic S₈ (space group Fddd).", "Magnetism: no moments survive from a start with parallel spins. Nd's 4f moment is left out, since its 4f electrons are held in the core.", "Band gap (LAK): 3.90 eV. Whether it is direct is left open, since the calculated cell is nearly 2 copies of a smaller one, whose bands it folds together."]}, "run_times": {"this_calculation": ["The learned potential PET-OMat, first guess at the structure, which DFT may not use (42 atoms): 10 s on 4 vCPUs (Intel Xeon).", "VASP, LAK single point (42 atoms, 12 k-points, spin-polarised, light settings): 34 min on 4 vCPUs (AMD EPYC).", "VASP, LAK single point (42 atoms, 36 k-points): 10 min on 16 vCPUs (AMD EPYC).", "The learned potential PET-OMat, finite-difference Hessian to precondition DFT's relaxation (42 atoms): 14 s on 4 vCPUs (AMD EPYC).", "VASP, LAK relaxation (42 atoms, 12 k-points, 4 steps): 14 min on 16 vCPUs (AMD EPYC).", "VASP, LAK single point with band energies (42 atoms, 3×3×3 k-mesh, bands at 37 k-points): 32 min on 16 vCPUs (AMD EPYC).", "Together these used 17 vCPU-hours."]}}